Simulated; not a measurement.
{"formula": "LaYPdCu", "space_group": "F-43m", "property": "relaxed structure and formation energy", "method": {"name": "r²SCAN", "program": "dft", "known_error": "On alloys and other crystals with few anions or none in our tests, it missed measured formation enthalpies by 0.05 eV per atom and volumes by 1.5% on average. Its competing phases and elements may have used any of our builds. Put on one zero, their energies agreed within 0.13 meV per atom in nine of ten, but about one magnetic run in fifty ended in another state."}, "notes": ["A learned potential took the relaxation's first steps, and DFT finished it. No distortion of lower symmetry was looked for, except any that an order of spins or orbitals brings, so the crystal may be unstable against one.", "The hull is built from a list of measured and predicted phases of these elements, in the same method. Most of those were relaxed by a learned potential and then loosely by DFT, which in a few left the potential's cell as it was.", "In our tests the cohesive energies of 22 transition metals missed by 0.4 eV per atom on average, and a compound carries its elements' errors in proportion.", "The states at the Fermi level are averaged over about 0.1 eV.", "Our list of phases has no other structure of this formula, so none was compared."], "structure": {"cell": {"a": 7.159}, "sites": [["La", "4a", 0, 0, 0], ["Y", "4b", 0.5, 0.5, 0.5], ["Pd", "4c", 0.25, 0.25, 0.25], ["Cu", "4d", 0.75, 0.75, 0.75]], "relaxed_in": "r²SCAN", "before_relaxation": {"source": "a calculated one from the Alexandria database", "space_group": "F-43m", "cell": {"a": 7.196}, "sites": [["La", "4a", 0, 0, 0], ["Y", "4b", 0.5, 0.5, 0.5], ["Pd", "4c", 0.25, 0.25, 0.25], ["Cu", "4d", 0.75, 0.75, 0.75]]}}, "values": {"formation_energy_eV_per_atom": -0.466, "energy_above_hull_meV_per_atom": 82, "cohesive_energy_eV_per_atom": 4.48, "band_gap_eV": 0.0, "states_at_fermi_level_per_eV_per_atom": 0.75, "unenhanced_sommerfeld_coefficient_mJ_per_K2_per_mol_of_atoms": 1.76, "density_g_per_cm3": 7.2, "volume_Å3_per_atom": 22.93, "magnetic_order": "none", "dimensions_of_bonding": 3, "is_polar": false, "nearest_neighbours_Å": {"La–Cu": 3.1, "La–Pd": 3.1, "Y–Pd": 3.1}, "neighbours": {"La": "4 Pd at 3.10 Å, 4 Cu at 3.10 Å and 6 Y at 3.58 Å", "Y": "4 Pd at 3.10 Å, 4 Cu at 3.10 Å and 6 La at 3.58 Å", "Pd": "4 Y at 3.10 Å, 4 La at 3.10 Å and 6 Cu at 3.58 Å", "Cu": "4 La at 3.10 Å, 4 Y at 3.10 Å and 6 Pd at 3.58 Å"}, "lowest_mixture_of_other_formulas": [{"formula": "Y2PdCu", "space_group": "P2_1/m", "share_of_atoms": 0.5, "formation_energy_eV_per_atom": -0.591, "structure_is_from": "OQMD"}, {"formula": "LaCu2", "space_group": "P6/mmm", "share_of_atoms": 0.188, "formation_energy_eV_per_atom": -0.195, "structure_is_from": "the Materials Project"}, {"formula": "LaPd", "space_group": "Cmcm", "share_of_atoms": 0.156, "formation_energy_eV_per_atom": -0.844, "structure_is_from": "the Materials Project"}, {"formula": "La7Pd3", "space_group": "P6_3mc", "share_of_atoms": 0.156, "formation_energy_eV_per_atom": -0.534, "structure_is_from": "the Materials Project"}], "energy_above_that_mixture_meV_per_atom": 82}, "notes_on_the_results": {"notes": ["The formation energy is relative to double hcp La, hcp Y (ferromagnetic in r²SCAN, unlike the real metal; the moments lower that metal by about 40 meV per Y atom), fcc Pd (ferromagnetic in r²SCAN, unlike the real metal; the moments lower that metal by about 10 meV per Pd atom) and fcc Cu.", "No lower state came from starting with parallel or opposed spins."]}, "run_times": {"relaxation_and_ground_state": ["The learned potential PET-MAD, first guess at the structure, which DFT may not use (4 atoms): 11 s on 4 vCPUs (AMD EPYC).", "r²SCAN single point, 9 runs: from 9 s (4 atoms, 432 k-points, light settings) to 44 s (8 atoms, 216 k-points, spin-polarised, light settings) on 4 vCPUs (Intel Xeon), summing to 2.6 min.", "r²SCAN relaxation, 2 runs (4 atoms, 4 steps): 11 s (432 k-points) and 52 s (13×13×13 k-mesh) on 4 vCPUs (Intel Xeon).", "r²SCAN single point with band energies (4 atoms, 8×8×8 k-mesh, bands at 96 k-points): 27 s on 4 vCPUs (Intel Xeon).", "Together these used 17 vCPU-minutes."]}}